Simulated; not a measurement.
{"formula": "BiGaO3", "space_group": "R3c", "property": "large polarons", "method": {"name": "r²SCAN, by Fröhlich's model and Feynman's solution of it, from the band masses, the Born charges and the vibrations at Γ", "program": "dft", "known_error": "In our tests on six simple semiconductors and halides, the electrons' coupling lay within 20% of the value that follows from measurements in five (listed by Devreese, arXiv:cond-mat/0004497) and was half of it in CuCl (whose measured phonon we took from memory), and holes, edges of d or f bands and compounds of Pb, Bi or Po weren't tested."}, "notes": ["Spin–orbit coupling is left out. Where an edge is made of the levels of Bi, other than s levels, it can change that carrier's mass severalfold, and the other values change with the mass.", "Masses are in electron masses, at the polar phonons' energy from each band edge, and α is the Fröhlich coupling. The model leaves out short-range forces, which can trap a carrier whatever its α.", "Here k is in the reciprocal vectors of the cell that is given.", "The remaining notes are on the crystal's structure and ground state.", "With spin–orbit coupling a gap in r²SCAN is usually too narrow, so it needn't be nearer the real one than the gap without."], "caution": "The crystal's structure or ground state is in some doubt; see the notes after the results.", "structure": {"cell": {"a": 5.528, "c": 13.744}, "sites": [["Bi", "6a", 0, 0, 0], ["Ga", "6a", 0, 0, 0.2228], ["O", "18b", 0.1174, 0.3508, 0.2878]], "relaxed_in": "r²SCAN", "starting_structure": "a calculated one from the Materials Project"}, "values": {"electron_frohlich_coupling": 1.76, "electron_polaron_binding_meV": 110, "electron_polaron_mass_m_e": 0.78, "hole_frohlich_coupling": null, "hole_polaron_binding_meV": null, "hole_polaron_mass_m_e": null, "mean_longitudinal_polar_phonon_meV": 61}, "ground_state": {"method": "r²SCAN", "program": "dft", "energy_above_hull_meV_per_atom": 51, "magnetic_order": "none"}, "notes_on_the_results": {"notes": ["ε∞ is 5.51 and ε₀ is 37.9, and 1/ε∞ − 1/ε₀, as a mean over directions, is 0.154. The longitudinal polar modes that screen most lie between 46 and 76 meV.", "Electrons, at the zone-boundary point k = (0, 0.5, 1): the conductivity mass is 0.55, and α uses ⟨√m⟩² = 0.56. Summed over the polar modes, α is 1.76, and with a mean phonon of 61 meV the length √(ħ/2mω) is 10.6 Å. The polaron is bound by 110 meV, and its mass is 0.78.", "Holes, at a point near k = (0, 0.25, 1.19): the conductivity mass is 2.1, and α uses ⟨√m⟩² = 2.4. Summed over the polar modes, α is 3.61, and with a mean phonon of 61 meV the length √(ħ/2mω) is 5.1 Å. The polaron is bound by 232 meV, and its mass is 6.2. With the band's anisotropy, the coupling adds to the polaron's mass, to first order, as α = 4.75 would in a round band. By direction and band, the masses run from about 0.96 to 10 or more, so one mass stands for them only roughly. So heavy a carrier, with so short a length, may really be a small polaron, which this model doesn't describe. The band is no ellipsoid, and by a rough estimate its warping could change the polaron's mass by over a fifth. None of these numbers for the holes counts as a value, since in some directions their band turns back short of the energy at which its mass is fitted, so that the fitted masses jump from one direction to the next.", "Each band within 0.12 eV of an edge is calculated out to 0.4 Å⁻¹ from it, and interpolated smoothly between the calculated directions. The conductivity mass is from the carriers' mean squared speed in those bands, by Boltzmann's weights. Their kT is set to two fifths of the phonons' energy, so that a parabolic band's current would be carried at that energy.", "For the coupling and the range of masses, a band is taken as a parabola in each direction, which understates α and the polaron's mass where it flattens further out. Where it doesn't reach the phonons' energy, the parabola is fitted where it comes nearest to that, and is rough. In the coupling, a split-off band counts by its Boltzmann factor at 300 K, or is left out if it's over 0.04 eV away and flat in some direction. A polaron's mass is the conductivity mass times the factor that Feynman's whole solution gives for the ellipsoid that best fits its band.", "The remaining notes are on the crystal's structure and ground state.", "Another structure of this formula, a measured one (COD 4002370) in space group Pcca, lies 35 meV per atom below the crystal.", "Without spin–orbit coupling, a wide gap in r²SCAN of an oxide of Bi is typically within about 10% of the measured edge of absorption."]}, "run_times": {"this_property": ["r²SCAN DFPT Γ-point phonons, permittivity and Born charges with their ground state (10 atoms, 4×4×4 k-mesh, further k-points of its own for the field's response): 15 s on 16 vCPUs (AMD EPYC).", "r²SCAN single point with band energies, 2 runs (10 atoms, 4×4×4 k-mesh): 6 s (bands at 1 k-point) and 18 s (bands at 98 k-points) on 4 vCPUs (AMD EPYC).", "r²SCAN single point with band energies (10 atoms, 4×4×4 k-mesh, bands at 197 k-points): 7 s on 16 vCPUs (AMD EPYC).", "Together these used 7.5 vCPU-minutes."]}}